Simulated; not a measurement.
{"formula": "RbGdHgS3", "space_group": "Cmcm", "property": "Mössbauer parameters", "of": {"nucleus": "155Gd"}, "method": {"name": "r²SCAN+rVV10", "program": "dft", "known_error": "In our tests its isomer shifts missed 17 measured ones by 0.02 mm/s on average, of a range of 0.7."}, "notes": ["The parameters are for atoms at rest. Velocities are for the γ ray of 86.5 keV. The coupling is eQVzz, for the ground level's tabulated quadrupole moment Q of +1270 mb (Stone, IAEA, INDC(NDS)-0833, 2021).", "The isomer shift is against a source in SmPd₃, from the density at the nucleus by a straight line that is fitted to the measured shifts of 17 sites. Thirteen of those sites are in closely related silicides, and none is in an oxide. In our tests on three metals, Vzz was 0.4 to 1.6 times the measured one.", "Spin–orbit coupling is left out, which can move the gradients at and beside Gd and Hg. In our tests it moved some heavy elements' by next to nothing, and Bi's in Bi₂Se₃ by over half.", "The gradients are those of the magnetic state, whose order, uneven filling of the orbitals or slight distortion can give a site a gradient or an asymmetry that the structure's symmetry forbids.", "The remaining notes are on the crystal's structure and ground state.", "The gap in r²SCAN+rVV10 is typically 20 to 30% too narrow, by our tests.", "r²SCAN+rVV10 can choose the wrong magnetic order, or give one to a crystal that really has none."], "structure": {"cell": {"a": 4.13, "b": 14.609, "c": 10.701}, "sites": [["Rb", "4c", 0, 0.2624, 0.25], ["Gd", "4a", 0, 0, 0], ["Hg", "4c", 0, 0.5536, 0.25], ["S", "4c", 0, 0.9399, 0.25], ["S", "8f", 0, 0.3737, 0.5425]], "relaxed_in": "r²SCAN+rVV10", "starting_structure": "a calculated one, made by putting other elements into a structure from the Materials Project or the Crystallography Open Database and relaxing it with the learned potential PET-OMat"}, "values": {"sites": {"Gd": {"isomer_shift_mm_per_s": 0.54, "quadrupole_coupling_mm_per_s": 3.34, "Vzz_1e21_V_per_m2": 7.58, "asymmetry": 0.45, "Vzz_axis": "at 70° to its shortest bond (to S)"}}}, "ground_state": {"method": "r²SCAN+rVV10", "program": "dft", "energy_above_hull_meV_per_atom": 24, "magnetic_order": "antiferromagnetic"}, "notes_on_the_results": {"notes": ["No hyperfine field is given, since in our tests at Eu and Gd its contact part was 3 to 8 times the whole measured field."]}, "run_times": {"this_property": ["r²SCAN+rVV10 single point with electric field gradients (24 atoms, 72 k-points, spin-polarised): 99 s on 16 vCPUs (Intel Xeon)."]}}